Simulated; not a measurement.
{"formula": "Bi3Ga5O12", "space_group": "Ia-3d", "property": "point defect", "of": {"defect": "interstitial Bi"}, "method": {"name": "HSE06 supercell at one k-point, with the atoms held where r²SCAN left them after a search in PBEsol, and corrected for its size", "program": "VASP 6.6.1, with our DFT code for the band gap and the permittivities, and pydefect 0.10.1 for the correction"}, "notes": ["The search stops at a charge of +3, though the defect has more electrons to lose. So a level may be missing where the Fermi level is low.", "Only its likeliest places were calculated, so a lower one may have been missed. Only the nearest neighbours are listed, so longer bonds may be left out.", "In such a compound of Bi, HSE06's gap may be too wide as well as too narrow, and the levels' depths err with it.", "The remaining notes are on the crystal's structure and ground state.", "With spin–orbit coupling a gap in r²SCAN is usually too narrow, so it needn't be nearer the real one than the gap without."], "caution": "The crystal's structure or ground state is in some doubt; see the notes after the results.", "structure": {"cell": {"a": 12.534}, "sites": [["Bi", "24c", 0.125, 0, 0.25], ["Ga", "16a", 0, 0, 0], ["Ga", "24d", 0.375, 0, 0.25], ["O", "96h", 0.0311, 0.0514, 0.6478]], "relaxed_in": "r²SCAN", "starting_structure": "a calculated one from the Alexandria database"}, "values": {"host_band_gap_eV": 4.41, "stable_charges": [3, 1, -1], "further_charges_may_be_stable": true, "transition_levels": [{"charges": "+3/+1", "above_valence_band_eV": 2.61, "below_conduction_band_eV": 1.8}, {"charges": "+1/-1", "above_valence_band_eV": 3.29, "below_conduction_band_eV": 1.12}]}, "ground_state": {"method": "r²SCAN", "program": "our DFT code", "energy_above_hull_meV_per_atom": 25, "magnetic_order": "none"}, "notes_on_the_results": {"notes": ["Charges from +3 to −1 were calculated, in a supercell of 80 atoms whose images lie 10.9 Å apart. There, at one mean-value k-point, away from Γ, VASP relaxed 19 defect structures with PBEsol, and then, with r²SCAN, the best at each charge that the defect held. A relaxation stops, often at its first step in the second functional, once it is predicted to gain under 4 meV more in the first or 8 meV in the second, and that gain is counted. One that runs out of steps may have up to 50 meV left. The size correction (after Kumagai and Oba) uses a static permittivity of 54.", "VASP then ran HSE06 on five of the defect's structures and on the perfect cell, with the atoms held. Those are the states that were stable in r²SCAN or might become so, and the hybrid hasn't tested any other charge. The valence-band top is the perfect cell's highest level, moved by r²SCAN's step from its k-point to the true top, and the gap of 4.4 eV is HSE06's by our DFT code. These values leave out spin–orbit coupling, which narrows the ground state's gap by 0.59 eV.", "As the Fermi level rises through the gap, the defect's charge goes from +3 to +1, then −1. (+3/+1) lies 2.61 eV above the valence-band top and 1.80 eV below the conduction-band bottom. It takes more than one electron at once (negative U), and there the charge +2 lies 0.55 eV higher. (+1/−1) lies 3.29 eV above the valence-band top and 1.12 eV below the conduction-band bottom. It takes more than one electron at once, but there the charge 0 lies 0.09 eV higher, so near that a negative U isn't shown.", "Counting from the valence-band top, the study from r²SCAN's energies, in the same gap, has (+3/+1) at 2.60 eV; (+1/−1) at 3.25 eV.", "At a charge of +3, it has 4 O at 2.08 to 2.53 Å, and one Ga atom has moved 1.5 Å away from it. At a charge of +1, it has 4 O at 2.19 to 2.61 Å and 1 Ga at 2.52 Å, and one O atom has moved 0.9 Å away from it. At a charge of −1, it has 3 O at 2.28 to 2.73 Å and 2 Ga at 2.61 to 2.70 Å, and one O atom has moved 1.7 Å off its site.", "The remaining notes are on the crystal's structure and ground state.", "The ground state's band edges weren't searched for again with spin–orbit coupling, so its gap with that may be too wide.", "Without spin–orbit coupling, a wide gap in r²SCAN of an oxide of Bi is typically within about 10% of the measured edge of absorption."], "on_the_method": {"known_error": "This sort of defect wasn't checked systematically, but donors' levels deeper than 0.1 eV were 0.3 eV from measured ones on average, and anion vacancies' 0.5 eV."}}, "run_times": {"this_property": ["Our DFT code, r²SCAN single point (80 atoms, 3×3×3 k-mesh): 11 s on 16 vCPUs (AMD EPYC).", "Our DFT code, HSE06 single point with band energies (80 atoms, 2×2×2 k-mesh, bands at 2 k-points): 6.7 min on 32 vCPUs (Intel Xeon).", "Our DFT code, r²SCAN single point with band energies (80 atoms, 3×3×3 k-mesh, bands at 4 k-points): 14 s on 16 vCPUs (AMD EPYC).", "Our DFT code, r²SCAN DFPT Γ-point phonons, permittivity and Born charges with their ground state (80 atoms, 3×3×3 k-mesh, further k-points of its own for the field's response): 8.0 min on 16 vCPUs (AMD EPYC).", "pydefect, finite-size charge corrections, 25 runs: 2 to 3 s each on 4 vCPUs (AMD EPYC), summing to 57 s.", "Its runs, timed or not, include those on the perfect crystal, and the semilocal search for the defect's structures."]}}